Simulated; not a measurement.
{"formula": "NaLi3SiO4", "space_group": "I4_1/a", "property": "point defect", "of": {"defect": "Li on Si's site"}, "method": {"name": "r²SCAN supercell at one k-point, searched from several starting structures in PBEsol, relaxed in VASP, given its energies by single points in our DFT code, corrected for its size, and set against HSE06's band edges", "program": "VASP 6.6.1 for the supercells' structures, with our DFT code for their energies, our DFT code for the band edges and the permittivity, and pydefect 0.10.1 for the correction", "known_error": "This sort of defect wasn't checked systematically, but donors' levels deeper than 0.1 eV were 0.4 eV from measured ones on average, and anion vacancies' 0.6 eV, and localised holes were up to 0.8 eV too deep; formation energies were 0.5 eV off for Schottky and Frenkel pairs, nearly all in halides, and a like calculation of neutral oxygen vacancies was 0.8 eV off. All those tests but the oxygen vacancies' had VASP's energies for the supercells, and not our DFT code's. The cells weren't relaxed again in our DFT code, which would usually change the energies only slightly. A capture's relaxation and emission peak are more sensitive to that."}, "notes": ["Charges from +3 to −3 were calculated, in a supercell of 72 atoms whose images lie 9.9 Å apart. There, at one mean-value k-point, away from Γ, VASP relaxed 26 defect structures with PBEsol, and then, with r²SCAN, the best at each charge that the defect held. A relaxation stops, often at its first step in the second functional, once it is predicted to gain under 4 meV more in the first or 8 meV in the second, and that gain is counted. One that runs out of steps may have up to 50 meV left. The size correction (after Kumagai and Oba) uses a static permittivity of 7.4 to 8.1 by axis.", "The remaining notes are on the crystal's structure and ground state.", "The gap in r²SCAN is typically 20 to 30% too narrow, by our tests."], "caution": "Some of these results are doubtful; see the notes after them.", "values": {"host_band_gap_eV": 6.47, "stable_charges": [2, 1, 0, -1, -2, -3], "transition_levels": [{"charges": "+2/+1", "above_valence_band_eV": 0.86, "below_conduction_band_eV": 5.62}, {"charges": "+1/0", "above_valence_band_eV": 1.64, "below_conduction_band_eV": 4.84}, {"charges": "0/-1", "above_valence_band_eV": 2.32, "below_conduction_band_eV": 4.15}, {"charges": "-1/-2", "above_valence_band_eV": null, "below_conduction_band_eV": null}, {"charges": "-2/-3", "above_valence_band_eV": 4.46, "below_conduction_band_eV": 2.01, "kind": "hole localised at the defect"}], "formation_energy_with_fermi_level_at_valence_band_top_eV": {"+2": 0.99, "+1": 1.84, "0": 3.48, "-1": 5.8, "-2": 8.24, "-3": 12.7}, "formation_energy_with_fermi_level_in_mid_gap_eV": 1.76, "growth_for_these_energies": {"favours_the_defect": "most", "chemical_potentials_from_elements_at_0_K_eV": {"Li": -2.42, "Si": -9.22}, "in_equilibrium_with": ["O₂ gas at 1000 K and 1 bar", "solid Na₄SiO₄ from the Materials Project", "solid Li₂O from the Materials Project"]}, "opposite_growth": {"chemical_potentials_from_elements_at_0_K_eV": {"Li": -0.95, "Si": 0.0}, "in_equilibrium_with": ["elemental Si", "solid Li₂SiO₃ from the Materials Project", "solid Na₂SiO₃ from the Materials Project"], "adds_to_formation_energy_eV": 7.75}, "unpaired_electrons": {"+2": 1, "+1": null, "0": 1, "-1": 0, "-2": 1, "-3": 0}, "capture_of_a_carrier": {"charge_before": 0, "captures": "electron", "zero_phonon_line_eV": 4.15, "relaxation_energy_eV": 1.62, "mean_phonon_energy_meV": 64, "huang_rhys_factor": 25.3, "classical_barrier_to_nonradiative_capture_eV": 0.99, "emission_peak_if_radiative_eV": 2.54, "emission_width_at_300_K_eV": 0.82}}, "structure": {"origin_choice": 2, "cell": {"a": 10.731, "c": 12.571}, "sites": [["Na", "16f", 0.2214, 0.0136, 0.4046], ["Li", "16f", 0.0003, 0.385, 0.3212], ["Li", "16f", 0.0201, 0.092, 0.056], ["Li", "16f", 0.03, 0.0895, 0.5632], ["Si", "16f", 0.0383, 0.0691, 0.8054], ["O", "16f", 0.0397, 0.3982, 0.9138], ["O", "16f", 0.0519, 0.4234, 0.7009], ["O", "16f", 0.0829, 0.4235, 0.1834], ["O", "16f", 0.0951, 0.4138, 0.453]], "relaxed_in": "r²SCAN", "starting_structure": "a measured one from the Crystallography Open Database"}, "ground_state": {"method": "r²SCAN", "program": "our DFT code", "energy_above_hull_meV_per_atom": 0, "magnetic_order": "none"}, "notes_on_the_results": {"notes": ["Aligned by the mean electrostatic potential, HSE06's valence-band top lies 0.82 eV below r²SCAN's, and its conduction-band bottom 0.20 eV above r²SCAN's, whose gap is 5.46 eV with the supercell's settings. Unless it is said below, a deep level stays put while those edges move, so its depth changes by that edge's shift.", "The formation energies and levels are from single points in our DFT code with r²SCAN, at the same k-point, on the structures that VASP relaxed: the perfect cell's and the defect's at charges of +3, +2, +1, 0, −1, −2 and −3, and also as the trapped hole distorts it. The elements' energies are our DFT code's too, as the chemical potentials are. The structures, the spins, the orbitals that decide which states count and the relaxation that follows a capture are VASP's. So are r²SCAN's own gap and band edges above, and the energy by which the perfect crystal traps a carrier, which therefore compares only roughly with the energies here.", "The level (−1/−2) isn't settled, since if the localised hole comes out too deep, it comes out too near the valence band. The crossing (−1/−3) doesn't depend on that, and lies 3.45 eV above the valence-band top. At the level (−2/−3) the hole is localised on a single O (one with 4 Li and 2 Na neighbours). Its energy is taken from the orbital that it empties, in the distorted cell with that orbital filled, since r²SCAN would spread it out, and moves with the valence-band top from r²SCAN to HSE06.", "At a charge of −3, it has 4 O at 1.86 to 2.00 Å, where Si had 4 O at 1.64 Å, and one Li atom has moved 0.8 Å towards the defect's site. At a charge of −1, it has 4 O at 1.78 to 1.89 Å, where Si had 4 O at 1.64 Å, and lies 0.5 Å off the site, and one O atom has moved 0.9 Å off its site, and two O have formed a bond of 1.53 Å. At a charge of 0, with one unpaired electron and 82% of the atoms' spin on two O, it has 4 O at 1.78 to 1.95 Å, where Si had 4 O at 1.64 Å, and lies 0.7 Å off the site, and one O atom has moved 1.2 Å off its site, and two O have formed a bond of 1.45 Å. At a charge of +1, it has 4 O at 1.75 to 2.02 Å, where Si had 4 O at 1.64 Å, and lies 1.2 Å off the site, and one O atom has moved 1.4 Å off its site, and two O have formed a bond of 1.48 Å. At a charge of +2, with one unpaired electron and 58% of the atoms' spin on one O, it has 4 O at 1.82 to 1.96 Å, where Si had 4 O at 1.64 Å (of which 1 O is now 2.26 Å away), and lies 1.4 Å off the site, and one O atom has moved 1.5 Å off its site, and two O have formed a bond of 1.43 Å. At a charge of −2 the defect has the localised hole. 76% of its orbital is on one O, with 8% on another O nearby. The first O's 4 bonds to Li, of 1.80 to 1.90 Å, lengthen by between 0.09 and 0.15 Å, and its 2 bonds to Na, of 2.26 Å, lengthen by between 0.05 and 0.14 Å.", "At a charge of 0 the defect can capture an electron from the conduction-band bottom, which frees 4.15 eV. The atoms then move, by 3.4 amu^½ Å in mass-weighted distance, and give 1.62 eV to phonons, so the emission peaks at 2.54 eV. Of that relaxation, 0.58 eV is the correction for the cell's size, mostly for the ions' polarisation beyond it. The motion and its forces are only those within the cell. By the forces that set off that motion, the phonons' mean energy is 64 meV, and so the Huang–Rhys factor is 25. That makes the band 0.76 eV wide at half its height in the cold, and 0.82 eV at 300 K. The two states' parabolas cross 0.99 eV up, which is the classical barrier to capture without light. Any error in HSE06's gap passes into these energies. Stiff modes rule the phonons' mean energy, so the Huang–Rhys factor is a lower bound. In our tests in GaN, this method's emission peaks were 0.15 to 0.9 eV too low.", "The spin isn't settled, since with two unpaired electrons the charge of +1 lies only about 0.01 eV higher than with none.", "By this method a hole also traps itself in the perfect crystal, by 0.95 eV, so no more than the rest of its depth binds it to the defect.", "These numbers aren't settled, and are only for information. Counted from the valence-band top, the runs put the level (−1/−2) at 2.44 eV.", "O₂ is taken as no richer than at 1000 K and 1 bar, and all else is at 0 K. With the Fermi level less than 2.36 eV below the conduction-band bottom its energy is below zero, so it would form until it had pushed the Fermi level back.", "The size correction reaches 3.2 eV, so the energy at a charge of −3 is less sure. The charge −2 may not be stable, since its hole moves with a band edge that may lie far beyond HSE06's. By this method, the last hole at a charge of +2 is bound hardly more deeply, if at all, than one that traps itself in the perfect crystal, which gains 0.95 eV with its self-interaction avoided. So it may belong or pass to the host, and that charge may not be stable. The charge −1 is stable by only 0.06 eV, which is within this method's error, so it may not be stable at all. Each charge's spin was chosen at a k-point that splits degenerate levels, and in PBEsol unless another came close there, so a higher one may be the true one. This Li has no valence electron left to give once the defect's charge is −3, so at −1 and +1 the further holes are on the host's atoms. Only the nearest neighbours are listed, so longer bonds may be left out. HSE06 often makes so wide a gap too narrow, by a few tenths of an eV or, in the widest, by over 2 eV, so levels may lie further from one edge or both than is given, and one just inside the true gap may be missed. The edges' error also passes into the formation energies of charged states, and of those with a shallow or localised carrier."]}, "run_times": {"this_property": ["Our DFT code, r²SCAN single point (72 atoms, 16 k-points): 7 s on 16 vCPUs (AMD EPYC).", "Our DFT code, HSE06 single point with band energies (72 atoms, 2×2×2 k-mesh, bands at 2 k-points): 4.9 min on 16 vCPUs (AMD EPYC).", "Our DFT code, r²SCAN single point with band energies (72 atoms, 3×3×3 k-mesh, bands at 4 k-points): 11 s on 16 vCPUs (AMD EPYC).", "Our DFT code, r²SCAN DFPT Γ-point phonons, permittivity and Born charges with their ground state (72 atoms, 16 k-points, further k-points of its own for the field's response): 4.5 min on 16 vCPUs (AMD EPYC).", "pydefect, finite-size charge corrections, 42 runs: 1 to 3 s each on 4 vCPUs, summing to 96 s.", "Our DFT code, r²SCAN single point, 9 runs (72 atoms, 1 k-point): from 22 s (charged cell) to 1.9 min (spin-polarised, charged cell) on 4 vCPUs (Intel Xeon), summing to 7.2 min.", "Our DFT code, r²SCAN single point with band energies (72 atoms, 3×3×3 k-mesh, bands at 11 k-points): 1.9 min on 4 vCPUs (Intel Xeon).", "Its runs, timed or not, include those on the perfect crystal, and any on an element, but not those behind its hull of competing phases."]}}